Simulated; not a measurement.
{"formula": "Y3NiIr", "space_group": "C2/m", "property": "optical response and colour of a metal", "method": {"name": "r²SCAN", "program": "dft", "known_error": "In our tests on 21 metals, its reflectance near 633 nm missed the measured one by 4 percentage points in the median, but by 19 to 28 in copper, TiN and AuAl₂, and in an earlier test by 38 in VN."}, "notes": ["The spectrum is that of independent particles, without local fields or spin–orbit coupling. The free electrons' damping isn't calculated, but taken as 0.1 eV. The transitions between bands are smeared by 0.1 eV, and their lifetimes, which would smooth peaks and dips, are left out.", "A reflectance is a flat surface's at normal incidence, and the colour is that of its mirror reflection in daylight. They and ε are means over polarisations. The film is free-standing and has that mean ε, and the sunlight is AM1.5G. The sphere is far smaller than the wavelength, and a value for a range is a mean over photon energy.", "The lowest plasmon is taken as the first energy at which ε₁ rises through zero with an ε₂ under 2, or under 5 if that zero is sharp. The strongest peak of energy loss can lie far higher. Over 8 eV ε₁ often grazes zero, so the plasmon can be many eV wide, and another zero could have counted. Its energy hasn't been tested against measurement."], "values": {"unscreened_plasma_energy_of_free_electrons_eV": 2.57, "least_unscreened_plasma_energy_over_polarisations_eV": 1.97, "polarisation_of_plasmon_and_onset": "in the direction in which the crystal conducts best", "lowest_plasmon_eV": 13.67, "interband_onset_eV": null, "reflectance_percent": {"450 nm": 51, "550 nm": 53, "633 nm": 53, "650 nm": 53}, "permittivity_at_633_nm": {"ε1": -0.23, "ε2": 18}, "interband_ε2": {"0.5 eV": 73, "0.75 eV": 49, "1 eV": 32, "1.25 eV": 25, "1.5 eV": 22, "2 eV": 18, "3 eV": 12, "5 eV": 6.9}, "plasmonic_quality_−ε1/ε2_at_633_nm": 0.01, "colour_CIELAB": {"L*": 78, "a*": -1, "b*": 2, "C*": 2}, "sunlight_absorbed_by_an_opaque_piece_percent": 43, "daylight_through_a_10_nm_film_percent": 26, "width_of_hyperbolic_range_eV": 0.0, "absorption_of_a_small_sphere_in_water_um2_per_um3": {"400 to 700 nm": 17, "700 to 1350 nm": 6.0}, "mean_interband_ε2_from_800_to_2500_nm": 38}, "structure": {"cell": {"a": 13.368, "b": 3.94, "c": 9.239, "beta": 108.33}, "sites": [["Y", "4i", 0.1028, 0, 0.1827], ["Y", "4i", 0.3603, 0, 0.1235], ["Y", "4i", 0.3662, 0, 0.4983], ["Ni", "4i", 0.0328, 0, 0.6398], ["Ir", "4i", 0.2427, 0, 0.7445]], "relaxed_in": "r²SCAN", "starting_structure": "a calculated one, made by putting other elements into a structure from the Materials Project or the Crystallography Open Database and relaxing it with the learned potential PET-OMat"}, "ground_state": {"method": "r²SCAN", "program": "dft", "energy_above_hull_meV_per_atom": 32, "magnetic_order": "none"}, "notes_on_the_results": {"notes": ["The free electrons' plasma energy is 2.57 eV (2.9 along b, 2.7 at 52° from a and 2.0 at 33° from c). The plasmon is given for light polarised in the direction in which the crystal conducts best. That polarisation's ε₁ first rises through zero at 1.19 eV, but with an ε₂ of 22 that is too damped to count as a plasmon. The lowest zero that is sharp, or has little loss, is the plasmon at 13.67 eV.", "For light polarised in the direction in which the crystal conducts best, the ε₂ of the transitions between bands is already over 1 at 0.3 eV, the lowest energy that is looked at, so no onset is given. A clear window, in which it stays under 1 just above the plasmon, is looked for only where the plasmon lies under 5 eV.", "At 633 nm, by axis, ε is −4.3 + 18i at 41° from a, 0.67 + 21i along b and 2.9 + 16i at 23° from c. Depending on the polarisation, the reflectance runs from 48 to 56%, a contrast of 9 points by the unrounded values.", "The absorption of a small sphere of it in water has no strong, clear peak between 0.5 and 5 eV, but rises to 72 μm² per μm³ by 5 eV. The sphere's plasmon needs ε₁ near −3.5 and a small ε₂.", "From 1.51 eV to 2.60 eV, ε₁ is negative for one polarisation and positive for another, and that is the widest of several such stretches. But to count as hyperbolic it has to be larger in size than ε₂ in both, and no such range is 0.05 eV wide. Within that stretch it comes nearest at 2.02 eV, where ε is −3.7 + 17i at 41° from a and 3.5 + 16i at 23° from c."]}, "run_times": {"this_property": ["r²SCAN single point with independent-particle optics (10 atoms, 288 k-points, 144-point k-mesh for the optics, 185 bands, k·p interpolation between the k-points): 71 s on 16 vCPUs (AMD EPYC)."]}}